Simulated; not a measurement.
{"formula": "MnSn2SbO8", "space_group": "Cmmm", "property": "dielectric response", "method": {"name": "r²SCAN+U (U = 1.7 eV on Mn) finite displacements for the vibrations and the Born charges, by forces and Berry phases, and PBEsol+U (U = 3.9 eV on Mn) perturbation theory for the electronic permittivity, at 0 K, in its magnetic order and averaged over that order's domains", "program": "dft", "known_error": "In our tests on magnetic insulators, nearly all with a U, PBEsol's electronic permittivity on its own structures was typically 17% above the measured one (17 crystals, whose mean errors ran from 5 to 40%), and in CrN, where it stood in as it does here, both permittivities were about 35% above those of one measured film."}, "notes": ["The indices and the reflectance, at normal incidence, hold well below the gap and above the vibrations, and the polarisability is by Clausius and Mossotti's relation. A single permittivity is a mean over directions, and the single index and the reflectance follow from the mean electronic permittivity. The principal indices are listed lowest first, and the birefringence is their spread.", "Tensors have x along a and y in the plane of a and b, and a Born tensor is that of the atom at its site's listed position, with a row for each direction of the field. An element's sites are numbered in the structure's order.", "The listed frequencies are harmonic, at Γ and transverse, with each degenerate set given once. Stability away from Γ wasn't calculated.", "The values leave out spin–orbit coupling.", "The remaining notes are on the crystal's structure and ground state.", "In our tests on oxides, the gap in r²SCAN with a U missed measured ones by 0.5 eV on average, and was about as often too wide as too narrow.", "r²SCAN+U can choose the wrong magnetic order, or give one to a crystal that really has none."], "caution": "Some of these results are doubtful; see the notes after them.", "values": {"static_permittivity": 12.8, "electronic_permittivity": 5.19, "ionic_permittivity": 7.61, "refractive_index": 2.28, "principal_refractive_indices": [2.198, 2.289, 2.342], "birefringence": 0.144, "reflectance_below_the_gap": 0.152, "electronic_polarisability_Å3_per_formula_unit": 19.2, "static_permittivity_tensor": [[14.6, 0, 0], [0, 12.9, 0], [0, 0, 10.9]], "electronic_permittivity_tensor": [[5.48, 0, 0], [0, 4.83, 0], [0, 0, 5.24]], "born_charges_e": [{"site": "Mn", "mean": 3.54, "tensor": [[4.59, 0, 0], [0, 2.55, 0], [0, 0, 3.49]]}, {"site": "Sn", "mean": 4.5, "tensor": [[4.29, 0, 0], [0, 4.74, 0], [0, 0, 4.46]]}, {"site": "Sb", "mean": 4.9, "tensor": [[5.16, 0, 0], [0, 4.27, 0], [0, 0, 5.27]]}, {"site": "O1", "mean": -2.26, "tensor": [[-3.69, 0, 0], [0, -1.18, 0], [0, 0, -1.92]]}, {"site": "O2", "mean": -2.22, "tensor": [[-2.96, 0, 0], [0, -1.43, 0], [0, 0, -2.27]]}, {"site": "O3", "mean": -2.12, "tensor": [[-1.26, 0, 0], [0, -2.78, 0.2], [0, 0.11, -2.33]]}], "infrared_active_frequencies_cm-1": [164, 178, 236, 254, 256, 271, 298, 325, 346, 450, 479, 510, 554, 613, 627, 647, 720], "permittivity_that_each_adds": [0.0, 0.04, 0.77, 0.74, 1.9, 0.14, 0.02, 0.06, 0.44, 1.63, 0.14, 0.75, 0.11, 0.0, 0.48, 0.36, 0.03], "other_optical_frequencies_cm-1": [119, 130, 135, 231, 279, 282, 295, 299, 390, 485, 560, 563, 598, 656, 703, 793], "highest_polar_longitudinal_frequency_cm-1": 762}, "structure": {"cell": {"a": 6.518, "b": 6.628, "c": 6.387}, "sites": [["Mn", "2a", 0, 0, 0], ["Sn", "4l", 0, 0.5, 0.2464], ["Sb", "2d", 0, 0, 0.5], ["O", "4g", 0.2959, 0, 0], ["O", "4h", 0.3023, 0, 0.5], ["O", "8n", 0, 0.1915, 0.2607]], "relaxed_in": "r²SCAN+U (U = 1.7 eV on Mn)", "starting_structure": "a calculated one from the Alexandria database"}, "ground_state": {"method": "r²SCAN+U", "program": "dft", "energy_above_hull_meV_per_atom": 18, "magnetic_order": "antiferromagnetic"}, "notes_on_the_results": {"notes": ["Perturbation theory here doesn't take r²SCAN with spin, so the electronic permittivity is PBEsol+U's, on the same structure. HSE06 gave no electronic permittivity. The electrons settled in another magnetic state. So PBEsol stood in for HSE06, with a U of 3.9 eV on Mn. In our tests PBEsol+U's value was 8 to 34% above HSE06's in seven magnets, and 81% in one with a narrow gap, so it doesn't compare well with another crystal's in HSE06.", "Of the 7.61 that the ions add to the mean permittivity, 1.90 comes from the vibration at 256 cm⁻¹ (kinetic energy 85% O), 1.63 from that at 450 cm⁻¹ (77% O and 15% Sb) and 0.77 from that at 236 cm⁻¹ (33% O, 29% Sb, 27% Sn and 11% Mn). The polar vibrations' mean frequency, weighted by what each adds and taken over inverse squares, is 318 cm⁻¹.", "The lowest optical vibration's kinetic energy is 100% O, and the highest one's 100% O.", "With so narrow a gap the electronic permittivity can be far off.", "The structure's symmetry forbids piezoelectricity.", "For comparison, the crystal was relaxed again and calculated wholly in PBEsol, with a U of 3.9 eV on Mn. Its volume there is 0.7% larger. Its gap on the k-mesh is then 0.81 eV. That gives a mean electronic permittivity of 5.25 and a static one of 13.4, with the lowest vibration at 89 cm⁻¹. That relaxation, and any run in PBEsol with phonons or Berry phases, count in this record's times, but not in its values."]}, "run_times": {"this_property": ["r²SCAN+U finite-difference Γ-point phonons with their ground state (24 atoms, 96 k-points, spin-polarised): 11 min on 16 vCPUs (Intel Xeon).", "r²SCAN+U single point with Berry-phase polarisation, 22 runs (24 atoms, 200 k-points, spin-polarised): 30 s to 2.9 min each on 16 vCPUs (Intel Xeon), summing to 37 min.", "HSE06 single point (24 atoms, 32 k-points, spin-polarised): 6.7 min on 16 vCPUs (Intel Xeon).", "HSE06 DFPT permittivity and Born charges with their ground state (24 atoms, 32 k-points, spin-polarised): 45 min on 32 vCPUs (Intel Xeon).", "PBEsol+U single point, 6 runs (24 atoms, spin-polarised): from 18 s to 35 s (both of those: 16 k-points, light settings) on 4 vCPUs (Intel Xeon), summing to 2.6 min.", "PBEsol+U single point, 2 runs (24 atoms, 128 k-points, spin-polarised): 16 to 18 s each on 16 vCPUs (Intel Xeon).", "PBEsol+U search for the lowest filling of the orbitals, 3 runs (24 atoms, 12 k-points, spin-polarised, light settings): 10 to 28 s each on 4 vCPUs (Intel Xeon), summing to 50 s.", "PBEsol+U single point with band energies, 4 runs (24 atoms, 128 k-points, spin-polarised): from 17 s (bands at 10 k-points) to 79 s (bands at 132 k-points) on 16 vCPUs (Intel Xeon), summing to 3.2 min.", "PBEsol+U DFPT permittivity and Born charges with their ground state (24 atoms, 96 k-points, further k-points of its own for the field's response, spin-polarised): 7.1 min on 16 vCPUs (Intel Xeon).", "PBEsol+U relaxation (24 atoms, 80 k-points, spin-polarised, 6 steps): 26 s on 16 vCPUs (Intel Xeon).", "PBEsol+U DFPT Γ-point phonons, permittivity and Born charges with their ground state (24 atoms, 96 k-points, further k-points of its own for the field's response, spin-polarised): 2.5 min on 16 vCPUs (AMD EPYC).", "Together these used 43 vCPU-hours."]}}